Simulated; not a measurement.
{"formula": "VRhIr", "space_group": "Cmcm", "property": "magnetic ground state among collinear orders", "method": {"name": "r²SCAN", "program": "dft", "known_error": "On metals of V to Ni other than oxides and halides in our tests, it told rightly whether a magnet has a net moment or is an antiferromagnet in 82 of 96, made strong magnets' net moments 14% too large on average, and gave moments to 13 of 22 that have no magnetic order. Its competing phases and elements may have used any of our builds. Put on one zero, their energies agreed within 0.13 meV per atom in nine of ten, but about one magnetic run in fifty ended in another state."}, "notes": ["The values leave out spin–orbit coupling."], "values": {"magnetic_order": "none", "kind_of_order_is_decided_in_this_method": true, "net_moment_μB_per_formula_unit": 0.0}, "structure": {"cell": {"a": 3.697, "b": 11.574, "c": 3.822}, "sites": [["V", "4c", 0, 0.0897, 0.25], ["Rh", "4c", 0, 0.7487, 0.25], ["Ir", "4c", 0, 0.4186, 0.25]], "relaxed_in": "r²SCAN", "starting_structure": "a calculated one from the Alexandria database"}, "ground_state": {"method": "r²SCAN", "program": "dft", "energy_above_hull_meV_per_atom": 65}, "notes_on_the_results": {"notes": ["No lower state came from starting with parallel or opposed spins."]}}